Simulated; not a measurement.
{"material": "I4/mmm TaNi₂(110) on Fm-3m Co₂MnSi(111)", "family": "joints between two conductors", "design": {"substrate": "Co2MnSi", "film": "TaNi2", "fit": 1}, "method": "One abrupt interface between two stoichiometric slabs in vacuum, at 0 K, with the film strained to the substrate. Indices are on the axes of each space group's standard setting. Each crystal was relaxed beforehand in r²SCAN+rVV10 in VASP. The learned potential PET-MAD ranked its faces and endings, and with D3 chose the arrangement, and but for magnetic metals and some other magnets set the film's thinning and inner displacements and each slab's far face, which DFT holds as they are. r²SCAN+rVV10 in our DFT code (PAW, 480 eV, dipole correction) relaxed up to 6 Å on each side of the interface, and the same atoms of each slab alone, for up to three pairs of endings. The values are those of the pair with the highest work of separation less the cost of its two cuts, which is the potential's less what the bare slabs gain in DFT.", "check_against_measurements": {"summary": "The works were compared with published values for 30 pairs. The 6 pairs of solid elements, whose values rest on estimated surface energies, were 0.27 J/m² off (root mean square), but the 24 of a metal on a carbide, nitride or boride, mostly measured as liquid drops and then raised by 28% (the median by which the solid metals' calculated surface energies exceed their liquids' measured surface tensions), were 1.3 J/m² too high on average, and their differences hardly beat predicting none (1.15 against 1.26 J/m²). The work functions of 41 faces, nearly all of elements, were 0.31 eV off, and 0.11 eV too low on average. Works between other compounds, and the distance, are unchecked. About a fifth of the library was added after this comparison: most of its magnets, ordered alloys and semimetals, every crystal of over 24 atoms, and those with Pr, Nd or a noble gas.", "properties": {"work of separation": {"bar": "missed, with an error in a change of 1.18 J/m², against a bar of 0.45 and 1.44 for predicting no change", "least_change_taken_as_resolved": "1.45 J/m²"}, "contact potential": {"bar": "missed, with an error in a change of 0.41 eV, against a bar of 0.30 and 0.82 for predicting no change", "least_change_taken_as_resolved": "0.45 eV"}}}, "warnings": ["Nothing tests how far the two crystals would react in time, or whether this interface could be grown. Other faces, endings or oxygen contents can give very different values."], "substrate": {"formula": "Co2MnSi", "space_group": "Fm-3m", "lattice_lengths_A": [5.573, 5.573, 5.573], "face": "(111)", "cells_in_the_ending": 1, "outer_planes_before_relaxing": "Si, Co at 0.8 Å, Mn at 1.6 Å, Co at 2.4 Å", "on_the_relaxed_bare_face": "each element's outermost atom lies at a depth of 0.0 Å for Si, 0.7 Å for Co and 1.3 Å for Mn", "bare_work_function_eV": 5.21}, "film": {"formula": "TaNi2", "space_group": "I4/mmm", "lattice_lengths_A": [3.135, 3.135, 7.807], "face": "(110)", "cells_in_the_ending": 1, "outer_planes_before_relaxing": "TaNi₂, TaNi₂ at 2.2 Å", "on_the_relaxed_bare_face": "each element's outermost atom lies at a depth of 0.0 Å for Ta and 0.1 Å for Ni", "note": "The lattice lengths are the unstrained crystal's, and the bare levels the strained film's.", "bare_work_function_eV": 4.85}, "fit": "3 cells of TaNi₂(110) on 4 of Co₂MnSi(111), with [3-31] along [10-1], in 53.8 Å² and 118 atoms; the film is strained by +2.6% and +1.0% in the plane and −0.8% along its normal", "values": {"work_of_separation_J_per_m2": 4.19, "shortest_distance_across_A": 2.31, "contact_potential_eV": -0.36}, "standard_errors": {}, "definitions": {"work_of_separation_J_per_m2": "The energy to part the interface into two relaxed slabs, with the film still strained.", "shortest_distance_across_A": "The shortest distance between an atom of the substrate and one of the film.", "contact_potential_eV": "The film's work function less the substrate's, on the bare faces that join."}, "search": ["the learned potential PET-MAD, with D3's dispersion, relaxed 30 placings of 3 pairs of endings, and has a work of separation of 4.15 J/m² for this one", "Co₂MnSi ends, before relaxing and in one cell of its face, in Si, Co at 0.8 Å, Mn at 1.6 Å, Co at 2.4 Å", "TaNi₂ ends, before relaxing and in one cell of its face, in TaNi₂, TaNi₂ at 2.2 Å", "the potential has no spin, and was given Ni in place of Co", "in the search, ferromagnetic Co₂MnSi kept its bulk's structure throughout"], "other_endings": ["in the same DFT with Co₂MnSi ending in Co, Mn at 0.8 Å, Co at 1.6 Å, Si at 2.4 Å, which ranks 0.14 J/m² behind: contact potential +0.93 eV and work of separation 4.33 J/m², with a bare work function of 3.93 eV for Co₂MnSi and Ni–Co nearest across (its joined cell's furthest atom, of Ni, moved 0.59 Å)", "in the same DFT with Co₂MnSi ending in Mn, Co at 0.8 Å, Si at 1.6 Å, Co at 2.4 Å, which ranks 0.86 J/m² behind: contact potential +0.71 eV and work of separation 3.53 J/m², with a bare work function of 4.14 eV for Co₂MnSi and Ni–Mn nearest across (its joined cell's furthest atom, of Ni, moved 0.49 Å; less sure, for an unsettled relaxation)"], "bonding": "shortest distance across 2.31 Å (Ni–Si, the film's atom first); contacts within 1.17 times their covalent radii and 0.7 Å of both atoms' shortest: Ni–Si 11.2 per nm² at 2.31–2.33 Å, Ta–Si 13.0 per nm² at 2.39–2.79 Å, Ta–Co 7.4 per nm² at 2.46–3.05 Å, Ni–Co 11.2 per nm² at 2.66–2.79 Å, Ta–Mn 1.9 per nm² at 2.87 Å", "structure": {"cell_A": [[7.881, 0.0, 0.0], [-3.941, 6.826, 0.0], [0.0, 0.0, 38.4]], "symbols": "Co Mn Co Si Co Mn Co Si Co Mn Co Si Co Mn Co Si Co Mn Co Si Co Mn Co Si Co Mn Co Si Co Mn Co Si Co Mn Co Si Co Mn Co Si Co Mn Co Si Co Mn Co Si Co Mn Co Si Co Mn Co Si Co Mn Co Si Co Mn Co Si Ta Ni Ni Ta Ni Ni Ta Ni Ni Ta Ni Ni Ta Ni Ni Ta Ni Ni Ta Ni Ni Ta Ni Ni Ta Ni Ni Ta Ni Ni Ta Ni Ni Ta Ni Ni Ta Ni Ni Ta Ni Ni Ta Ni Ni Ta Ni Ni Ta Ni Ni Ta Ni Ni", "substrate_atoms": 64, "positions_from_the_learned_potential_A": [[1.97, 1.14, 6.81], [0.0, 2.28, 7.61], [0.0, 0.0, 8.42], [1.97, 1.14, 9.22], [0.0, 2.28, 10.03], [0.0, 0.0, 10.83], [1.97, 1.14, 11.63], [0.0, 2.28, 12.44], [0.0, 0.0, 13.24], [1.97, 1.14, 14.05], [0.0, 2.28, 14.85], [0.0, 0.0, 15.66], [1.97, 1.14, 16.46], [-0.0, 2.28, 17.27], [0.0, 0.0, 18.07], [1.97, 1.14, 18.87], [-0.0, 4.55, 6.81], [-1.97, 5.69, 7.61], [-1.97, 3.41, 8.42], [-0.0, 4.55, 9.22], [-1.97, 5.69, 10.03], [-1.97, 3.41, 10.83], [-0.0, 4.55, 11.63], [-1.97, 5.69, 12.44], [-1.97, 3.41, 13.24], [-0.0, 4.55, 14.05], [-1.97, 5.69, 14.85], [-1.97, 3.41, 15.66], [-0.0, 4.55, 16.46], [-1.97, 5.69, 17.27], [-1.97, 3.41, 18.07], [-0.0, 4.55, 18.87], [5.91, 1.14, 6.81], [3.94, 2.28, 7.61], [3.94, 0.0, 8.42], [5.91, 1.14, 9.22], [3.94, 2.28, 10.03], [3.94, 0.0, 10.83], [5.91, 1.14, 11.63], [3.94, 2.28, 12.44], [3.94, 0.0, 13.24], [5.91, 1.14, 14.05], [3.94, 2.28, 14.85], [3.94, 0.0, 15.66], [5.91, 1.14, 16.46], [3.94, 2.28, 17.27], [3.94, 0.0, 18.07], [5.91, 1.14, 18.87], [3.94, 4.55, 6.81], [1.97, 5.69, 7.61], [1.97, 3.41, 8.42], [3.94, 4.55, 9.22], [1.97, 5.69, 10.03], [1.97, 3.41, 10.83], [3.94, 4.55, 11.63], [1.97, 5.69, 12.44], [1.97, 3.41, 13.24], [3.94, 4.55, 14.05], [1.97, 5.69, 14.85], [1.97, 3.41, 15.66], [3.94, 4.55, 16.46], [1.97, 5.69, 17.27], [1.97, 3.41, 18.07], [3.94, 4.55, 18.87], [6.08, 1.23, 31.59], [4.75, 3.53, 31.55], [3.47, 1.21, 31.55], [4.1, 0.09, 29.45], [2.77, 2.38, 29.46], [5.43, 2.34, 29.46], [6.08, 1.23, 27.26], [4.76, 3.51, 27.26], [3.46, 1.23, 27.26], [4.01, 0.03, 25.05], [2.62, 2.25, 25.11], [5.23, 2.24, 25.13], [6.12, 1.25, 22.86], [5.01, 3.54, 23.08], [3.58, 1.3, 22.84], [-0.02, 6.81, 20.56], [2.56, 2.25, 20.77], [5.18, 2.28, 20.77], [2.14, 3.51, 31.59], [0.81, 5.8, 31.55], [-0.47, 3.48, 31.55], [0.16, 2.36, 29.45], [-1.17, 4.66, 29.46], [1.49, 4.62, 29.46], [2.14, 3.5, 27.26], [0.82, 5.78, 27.26], [-0.48, 3.5, 27.26], [0.05, 2.3, 25.02], [-1.3, 4.54, 25.01], [1.29, 4.55, 25.11], [2.05, 3.45, 23.0], [0.95, 5.85, 22.83], [-0.41, 3.54, 22.7], [-0.01, 2.27, 20.32], [-1.47, 4.49, 20.65], [1.26, 4.5, 20.77], [-1.8, 5.78, 31.59], [0.81, 1.25, 31.55], [3.47, 5.76, 31.55], [4.1, 4.64, 29.45], [6.71, 0.11, 29.46], [1.49, 0.07, 29.46], [-1.8, 5.78, 27.26], [0.82, 1.23, 27.26], [3.46, 5.78, 27.26], [4.02, 4.59, 25.12], [2.59, 6.82, 25.13], [1.31, 0.01, 25.01], [-1.73, 5.82, 22.84], [0.89, 1.28, 22.69], [3.61, 5.97, 23.08], [3.85, 4.49, 21.21], [2.59, 6.75, 20.76], [-2.76, 6.71, 20.64]], "relaxed_positions_A": [[1.97, 1.14, 6.81], [0.0, 2.28, 7.61], [0.0, 0.0, 8.42], [1.97, 1.14, 9.22], [0.0, 2.28, 10.03], [0.0, 0.0, 10.83], [1.97, 1.14, 11.63], [0.0, 2.28, 12.44], [0.0, 0.0, 13.24], [1.97, 1.14, 14.05], [0.0, 2.28, 14.89], [-0.0, 0.02, 15.66], [1.96, 1.14, 16.46], [0.01, 2.28, 17.39], [-0.01, 0.03, 18.2], [2.01, 1.06, 18.75], [0.0, 4.55, 6.81], [-1.97, 5.69, 7.61], [-1.97, 3.41, 8.42], [0.0, 4.55, 9.22], [-1.97, 5.69, 10.03], [-1.97, 3.41, 10.83], [0.0, 4.55, 11.63], [-1.97, 5.69, 12.44], [-1.97, 3.41, 13.24], [0.0, 4.55, 14.05], [-1.98, 5.68, 14.87], [-1.95, 3.4, 15.66], [0.0, 4.54, 16.46], [-1.97, 5.69, 17.34], [-1.95, 3.39, 18.2], [-0.04, 4.62, 18.75], [5.91, 1.14, 6.81], [3.94, 2.28, 7.61], [3.94, 0.0, 8.42], [5.91, 1.14, 9.22], [3.94, 2.28, 10.03], [3.94, 0.0, 10.83], [5.91, 1.14, 11.63], [3.94, 2.28, 12.44], [3.94, 0.0, 13.24], [5.91, 1.14, 14.05], [3.94, 2.29, 14.88], [3.94, 0.0, 15.6], [5.92, 1.14, 16.47], [3.92, 2.28, 17.38], [3.94, -0.0, 17.97], [5.85, 1.1, 18.76], [3.94, 4.55, 6.81], [1.97, 5.69, 7.61], [1.97, 3.41, 8.42], [3.94, 4.55, 9.22], [1.97, 5.69, 10.03], [1.97, 3.41, 10.83], [3.94, 4.55, 11.63], [1.97, 5.69, 12.44], [1.97, 3.41, 13.24], [3.94, 4.55, 14.0], [1.98, 5.68, 14.88], [1.95, 3.4, 15.66], [3.94, 4.55, 16.33], [1.97, 5.67, 17.38], [1.95, 3.4, 18.33], [3.98, 4.57, 18.45], [6.07, 1.23, 31.45], [4.75, 3.53, 31.41], [3.46, 1.21, 31.41], [4.1, 0.09, 29.31], [2.77, 2.38, 29.33], [5.42, 2.34, 29.32], [6.07, 1.23, 27.12], [4.76, 3.51, 27.12], [3.45, 1.23, 27.12], [4.05, 0.06, 24.92], [2.66, 2.28, 24.96], [5.28, 2.28, 24.97], [6.13, 1.26, 22.73], [4.95, 3.58, 22.85], [3.59, 1.32, 22.71], [0.0, 6.83, 20.43], [2.58, 2.26, 20.66], [5.21, 2.29, 20.66], [2.13, 3.51, 31.45], [0.81, 5.8, 31.41], [-0.48, 3.48, 31.41], [0.16, 2.36, 29.31], [-1.17, 4.66, 29.33], [1.48, 4.62, 29.32], [2.13, 3.51, 27.12], [0.81, 5.78, 27.12], [-0.49, 3.5, 27.12], [0.08, 2.32, 24.91], [-1.27, 4.56, 24.91], [1.33, 4.58, 24.95], [2.09, 3.48, 22.83], [0.97, 5.86, 22.71], [-0.39, 3.54, 22.63], [-0.0, 2.28, 20.26], [-1.4, 4.5, 20.61], [1.27, 4.52, 20.66], [-1.81, 5.78, 31.45], [0.81, 1.25, 31.41], [3.46, 5.76, 31.41], [4.1, 4.64, 29.31], [6.71, 0.11, 29.33], [1.48, 0.07, 29.32], [-1.81, 5.78, 27.12], [0.81, 1.23, 27.12], [3.45, 5.78, 27.12], [4.04, 4.61, 24.95], [2.65, 6.84, 24.97], [1.34, 0.03, 24.91], [-1.72, 5.83, 22.74], [0.9, 1.3, 22.63], [3.6, 5.91, 22.85], [3.92, 4.54, 20.85], [2.62, 6.78, 20.66], [-2.72, 6.78, 20.61]], "largest_force_eV_per_A": 0.058}, "run_times": ["structure search with the learned potential PET-MAD and D3 (118 atoms): 168 s on 16 vCPUs (Intel Xeon).", "r²SCAN+rVV10 relaxation of a slab in our DFT code (118 atoms): 14,384 s on 16 vCPUs (AMD EPYC).", "r²SCAN+rVV10 relaxation of a slab in our DFT code, 7 runs (54 to 118 atoms): 118 to 4,123 s each on 16 vCPUs (AMD EPYC, Intel Xeon).", "r²SCAN+rVV10 relaxation of a slab in our DFT code (118 atoms): 17,989 s on 16 vCPUs (AMD EPYC).", "r²SCAN+rVV10 single point of a slab in our DFT code, 3 runs (118 atoms): 591 to 1,160 s each on 60 vCPUs (AMD EPYC).", "r²SCAN+rVV10 single point of a slab in our DFT code, 4 runs (54 to 64 atoms): 131 to 440 s each on 16 vCPUs (AMD EPYC, Intel Xeon)."]}